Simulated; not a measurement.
{"formula": "InAl3Te4", "space_group": "P6_3mc", "property": "second-order optical susceptibility", "method": {"name": "r²SCAN perturbation theory to third order, for the electrons at low frequency with the ions held, on the structure from r²SCAN+rVV10", "program": "The DFT code, with our own scripts for the figures over directions", "known_error": "In our tests on CdTe, ZnGeP₂, GaAs and ZnO, whose gaps in r²SCAN are under 1.5 eV, the largest entries were 1.2, 1.2, 1.35 and 3.2 times those measured with infrared light (ZnO's by Zu et al., arXiv:2304.14532), and a smaller entry was far rougher."}, "notes": ["The response has local fields but no excitons, and keeps r²SCAN's own gap, which is about 1.1 eV on its k-mesh, though a mesh can miss the band edges.", "d is half of χ⁽²⁾, in Voigt's notation with x along a and z along c. Symmetry, and Kleinman's at low frequency, gives the entries that aren't listed, and all change sign in the inverted crystal.", "A powder's d is Kurtz and Perry's root mean square over orientations, which ignores phase matching. The largest d is a size, without its sign.", "The values leave out spin–orbit coupling.", "The remaining notes are on the crystal's structure and ground state.", "Without spin–orbit coupling, a narrow gap in r²SCAN+rVV10 of a compound of Sb, Te, Hg or Tl can be too wide as well as too narrow."], "values": {"powder_d_pm_per_V": 5.07, "largest_d_with_pump_and_harmonic_polarised_alike_pm_per_V": 12.0, "light_polarised_for_that_d": "along c", "d_pm_per_V": {"d33": 12.0, "d31": -0.2}, "refractive_indices_for_light_polarised": {"across c": 2.821, "along c": 2.5}, "miller_ratio_pm_per_V": 0.019}, "structure": {"cell": {"a": 4.131, "c": 34.981}, "sites": [["In", "2a", 0, 0, 0], ["Al", "2a", 0, 0, 0.0758], ["Al", "2b", "1/3", "2/3", 0.2494], ["Al", "2b", "1/3", "2/3", 0.3227], ["Te", "2a", 0, 0, 0.2138], ["Te", "2a", 0, 0, 0.3581], ["Te", "2b", "1/3", "2/3", 0.1113], ["Te", "2b", "1/3", "2/3", 0.9576]], "relaxed_in": "r²SCAN+rVV10", "starting_structure": "a calculated one, made by putting other elements into a structure from the Materials Project or the Crystallography Open Database and relaxing it with the learned potential PET-OMat"}, "ground_state": {"method": "r²SCAN+rVV10", "program": "dft", "energy_above_hull_meV_per_atom": 15, "magnetic_order": "none"}, "notes_on_the_results": {"notes": ["Miller's ratio is the powder's d over the cube of the mean linear susceptibility. The run bounds its own numerical error at 0.01 pm/V in an entry of d."]}, "run_times": {"this_property": ["r²SCAN DFPT Raman tensors and χ⁽²⁾ with their ground state (16 atoms, 36 k-points, 242-point k-mesh for the density and further k-points of its own for the field's response): 7.5 min on 16 vCPUs (Intel Xeon)."]}}